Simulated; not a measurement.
{"property": "capture of carriers at a defect's level", "host": "monoclinic HfO₂", "formula": "HfO2", "space_group": "P2_1/c", "defect": "Sc on a site of Hf next to Sc on a site of Hf", "symbol": "Sc_Hf–Sc_Hf", "level": "(+1/0)", "series": ["Capture at the levels of Sc_Hf–Sc_Hf in monoclinic HfO₂", "Capture at the (+1/0) level of Sc_Hf in monoclinic HfO₂, alone and with a neighbouring defect"], "method": "Every value is calculated by DFT, and not measured, in our plane-wave PAW DFT code. Each is under its method's name: the screened hybrid HSE06; DD-r²SCAN, which is r²SCAN with a share of 1/ε∞ = 0.22 of unscreened exact exchange; the middle-range hybrid HISS; or plain r²SCAN, whose gap is too narrow. The cell has 144 sites, on r²SCAN's lattice, with one mean-value k-point and smooth cutoffs centred on 510 eV (HSE06 and HISS) and 540 eV (DD-r²SCAN and r²SCAN). Each charge's start came from a search of many sites, shapes and spins in r²SCAN and HSE06, on an earlier build. HSE06 relaxed those starts. To find two states that a downhill path joins, one charge's structure is then given the other charge and relaxed. Each method relaxed both states at those spins, and followed each along the line through the minima, with closed shells kept unpolarised. Lower electronic states were searched for at both minima's structures, and not at the other points. The points take a looser SCF tolerance than the default, which moved a test's energy by under 0.2 meV. Where the carrier leaves its orbital on the defect, the difference of the two curves is extended as a straight line. Levels have Kumagai and Oba's correction (Phys. Rev. B 89, 195205), and count from that method's own band edges. The ions beyond the cell are added, as a second vibration that a point charge displaces, to the relaxation energies, Huang–Rhys factors, light, barriers and cross-sections. Cross-sections follow Alkauskas, Yan and Van de Walle (Phys. Rev. B 90, 075202), on each method's anharmonic curves. All take HSE06's electron–phonon coupling with the bands within 26 meV of the edge, uncorrected for the cell's charge, and a point charge's Sommerfeld factor at HSE06's harmonic mean mass. That analysis is by our own code. There is no spin–orbit coupling, dispersion term, vibrational entropy or narrowing of the gap by vibrations.", "lab_check": {"result": "This kind missed most of the marks that were set before it was compared with measurements. Only its levels passed. The figures are HSE06's, mostly for Si, Ge and GaN, and no gate oxide or silicon nitride was checked.", "levels": "Passed in HSE06 and DD-r²SCAN, and missed in the other two. 55 of 57 were found, and missed by 0.13 eV on average (10% of the gap), and by up to 0.67. DD-r²SCAN's missed by 0.13, HISS's by 0.18 and r²SCAN's by 0.28. Differences within a host missed by 0.14 eV, which is 90% of their mean size, though those over 0.2 eV had the right sign in 93% of pairs. The only three in oxides (Ga₂O₃ and ZnO) were all about 0.4 eV too shallow (34 to 71% of their depth). HSE06's gaps of GaN and AlN are 8% too narrow, and the other hybrids' 5 to 16% too wide. Oxides' gaps may be further off.", "relaxation_energies": "Missed. 20 were too large by 0.17 eV on average (53% of the measured mean), as an offset and not a factor, and the other hybrids' were larger still. In GaN about 0.07 eV of that comes from how the measured ones are defined. Changes within a host were good to 28%, and those over 0.1 eV had the right sign in 96% of pairs. Ten phonon energies were 37% too low, largely as they leave out the ions beyond the cell.", "light": "Missed. All 16 energies were too low, by 0.45 eV on average (17%; DD-r²SCAN's missed by 12% and HISS's by 11%) and by up to 1.3 in ZnO, though changes over 0.2 eV within a host all had the right sign. Ten widths in GaN were within 11% on average, but their order was unreliable.", "cross_sections": "Missed badly. 30 of 44 got a value. The 16 that release under three times their relaxation energy were off by a median factor of 10, and by up to 10⁵. The other 14 were off by a median factor of about 6,000, and by up to 10¹⁰ or more, nearly all too low, as were all 7 at attractive centres.", "barriers": "Missed. The cross-sections' own had a value for only 11, which missed by 0.02 eV on average, or as much as their size. Of the 16 classical barriers on the curves, 8 were under 0.1 eV, and the rest were 0.12 to 2.3 eV. So a high barrier or a small cross-section here doesn't show that the real capture is slow."}, "known_error": "A random sample, of 69 levels of 25 defects, was repeated in HSE06 in a cell about twice as large, at one k-point. In gaps over 2 eV the levels moved by 0.3% of the gap on average, the relaxation energies by 1.5% of their mean and the barriers by 5% of theirs. In narrower gaps those were 1.3%, 7% and 27%, the last mostly in a few cases. Cross-sections typically moved under twofold, but at worst by over 10⁵ (in Ge). By the later, fuller set of those repeats, about one in nine distances between the minima, and one in seven Huang–Rhys factors, moved by 10% or more. Searching 26 crossings in all coordinates changed their barriers by about 20% of their mean, and lowered 5 by over 0.1 eV. In a small cell, VASP's HSE06 repeated 172 sums of the two relaxation energies to 0.3% of their mean in the wider gaps, and to 0.5% in the narrower. In one more it ended in another electronic state, and was 55% higher. A barrier that rests on an extended curve is rough. Searching 61 defects again, with three times the random moves, found a lower state at 7 of their 183 stable charges (4%).", "definitions": "Q is the mass-weighted distance along the straight line from the higher charge's minimum (x = 0) to the lower's (x = 1). A charge's relaxation energy is its energy at the other's structure above its own minimum. Its phonon energy is from the cell's curvature along Q about that minimum, and its Huang–Rhys factor counts the phonons in its relaxation. A barrier on the curves is the least classical energy at which the two states meet, with the carrier at its band's edge. Tunnelling or a crossing off the line can make a real activation energy far lower, and a repulsive centre's field adds to it. Marcus's is (released − λ)²/4λ, for the mean relaxation energy λ, where the two are within twofold. A capture is inverted if it releases more than the final charge's relaxation energy. Light's energies are vertical ones, between the level and that band's edge. They're given where they lie in the gap and both charges keep the carrier on the defect, and don't show that it glows. A width is at half height, for a Gaussian. It takes one vibration along the line for all those in the cell, and so is narrower than they would give wherever soft and stiff ones both take part. A cross-section is for direct capture by many phonons alone, into one final structure, and is the coefficient over √(3kT/m), with the density-of-states mass. It leaves out capture through excited or hydrogen-like states, other vibrations, Auger capture and light, so a real one can be far larger. The carrier is taken to be in its band, though many oxides trap holes by themselves. A host's atom between the sites, with an empty site beside it, has sometimes just swung aside by about 1 Å, with its bonds whole. A small v is a vacancy.", "notes_with_values_in_HSE06_unless_they_name_another_method": ["In this host HSE06 traps a hole with no defect, about 0.11 eV from its band's edge. So a defect binds one only by as much as its level is deeper than that.", "Some of these results are doubtful; see the notes after them."], "band_gap_eV": {"HSE06": 5.72, "DD-r²SCAN": 6.58, "HISS": 6.58, "r²SCAN": 4.59}, "level_above_valence_band_eV": {"HSE06": 0.48, "DD-r²SCAN": 0.97, "HISS": 1.0, "r²SCAN": -0.04}, "distance_between_the_minima_u½Å": {"HSE06": 3.23, "DD-r²SCAN": 3.38, "HISS": 3.47, "r²SCAN": 0.94}, "longest_move_of_an_atom_Å": {"HSE06": 0.16, "DD-r²SCAN": 0.17, "HISS": 0.18, "r²SCAN": 0.06}, "part_of_each_relaxation_energy_from_ions_beyond_the_cell_eV": 0.28, "states": [{"charge": 1, "net_spin_μB": 1, "structure_in_HSE06": "One Sc lies on a 7-fold site of Hf, with 6 O at 2.05 to 2.21 Å. One Sc lies on a 7-fold site of Hf, with 7 O at 2.06 to 2.25 Å. Those two atoms are 3.61 Å apart. Of the host's other atoms, these have drawn together: O–O from 2.79 to 1.45 Å.", "relaxation_is_a_rough_one_from_an_extended_curve_in": "HSE06, DD-r²SCAN, HISS and r²SCAN", "relaxation_energy_eV": {"HSE06": 1.11, "DD-r²SCAN": 1.18, "HISS": 1.4, "r²SCAN": 0.33}, "phonon_energy_meV": {"HSE06": 26, "DD-r²SCAN": 27, "HISS": 28, "r²SCAN": 19}, "Huang_Rhys_factor": {"HSE06": 35.0, "DD-r²SCAN": 37.0, "HISS": 43.0, "r²SCAN": 5.9}}, {"charge": 0, "net_spin_μB": 0, "structure_in_HSE06": "One Sc lies on a 7-fold site of Hf, with 6 O at 2.05 to 2.25 Å. One Sc lies on a 7-fold site of Hf, with 7 O at 2.06 to 2.25 Å. Those two atoms are 3.64 Å apart. Of the host's other atoms, these have drawn together: O–O from 2.79 to 1.45 Å.", "relaxation_energy_eV": {"HSE06": 1.33, "DD-r²SCAN": 1.43, "HISS": 1.51, "r²SCAN": 0.37}, "phonon_energy_meV": {"HSE06": 31, "DD-r²SCAN": 31, "HISS": 31, "r²SCAN": 28}, "Huang_Rhys_factor": {"HSE06": 37.0, "DD-r²SCAN": 40.0, "HISS": 43.0, "r²SCAN": 6.4}}], "electron_capture": {"reaction": "Sc_Hf–Sc_Hf(+1) + e⁻ → Sc_Hf–Sc_Hf(0)", "centre": "attractive", "energy_released_eV": {"HSE06": 5.24, "DD-r²SCAN": 5.61, "HISS": 5.58, "r²SCAN": 4.63}, "barrier_rests_on_an_extended_curve_in": "r²SCAN", "barrier_on_the_curves_eV": {"HSE06": "over 2.5", "DD-r²SCAN": "over 2.5", "HISS": "over 2.5", "r²SCAN": "over 2.5"}, "Marcus's_barrier_eV": {"HSE06": "over 2.5", "DD-r²SCAN": "over 2.5", "HISS": "over 2.5", "r²SCAN": "over 2.5"}, "emitted_light_eV": {"HSE06": 3.9, "DD-r²SCAN": 4.18, "HISS": 4.07, "r²SCAN": 4.26}, "its_width_at_0_K_eV": {"HSE06": 0.55, "DD-r²SCAN": 0.55, "HISS": 0.56, "r²SCAN": 0.39}, "doubts_on_the_cross_section": "In HSE06 the capture releases over three times its relaxation energy, where one vibration gives far too little, and other routes usually take over. An attractive centre often captures much faster through its hydrogen-like states.", "direct_multiphonon_cross_section_at_300_K_cm²": {"HSE06": "under 1e-24", "DD-r²SCAN": "under 1e-24", "HISS": "under 1e-24", "r²SCAN": "under 1e-24"}, "in_HSE06": {"coupling_eV_per_u½Å": 0.018, "coupling_taken_at": "Sc_Hf–Sc_Hf(+1)", "Sommerfeld_factor_at_300_K": 10.0}}, "hole_capture": {"reaction": "Sc_Hf–Sc_Hf(0) + h⁺ → Sc_Hf–Sc_Hf(+1)", "centre": "neutral", "energy_released_eV": {"HSE06": 0.48, "DD-r²SCAN": 0.97, "HISS": 1.0, "r²SCAN": -0.04}, "barrier_rests_on_an_extended_curve_in": "HSE06, DD-r²SCAN, HISS and r²SCAN", "barrier_on_the_curves_eV": {"DD-r²SCAN": 0.01, "HISS": 0.03}, "Marcus's_barrier_eV": {"HSE06": 0.11, "DD-r²SCAN": 0.02, "HISS": 0.04, "r²SCAN": 0.11}, "absorbed_light_that_frees_the_carrier_eV": {"HSE06": 1.82, "DD-r²SCAN": 2.4, "HISS": 2.51, "r²SCAN": 0.33}, "doubts_on_the_cross_section": "A value over 1.4e-14 cm² passes what s-wave scattering allows at 300 K, so it only shows that the capture is very fast.", "direct_multiphonon_cross_section_at_300_K_cm²": {"HSE06": 3e-15, "DD-r²SCAN": 8.3e-14, "HISS": 3.6e-14, "r²SCAN": 2.4e-16}, "its_range_among_the_hybrids_in_decades": 1.4, "in_HSE06": {"coupling_eV_per_u½Å": 0.054, "coupling_taken_at": "Sc_Hf–Sc_Hf(+1)", "Sommerfeld_factor_at_300_K": 1.0, "coefficient_at_300_K_cm³_per_s": 2e-08, "cross_section_cm²": {"150 K": 1.1e-15, "450 K": 5e-15}, "its_activation_energy_near_300_K_eV": 0.04}}, "agreement_between_methods": {"the_level_lies": {"in the gap's lower half": "HSE06, DD-r²SCAN and HISS", "outside the gap": "r²SCAN"}, "the_lower_barrier_on_the_curves_is": {"the hole's": "HSE06, DD-r²SCAN, HISS and r²SCAN"}, "the_electron's_capture_is": {"inverted": "HSE06, DD-r²SCAN, HISS and r²SCAN"}, "the_hole's_capture_is": {"not inverted": "HSE06, DD-r²SCAN, HISS and r²SCAN"}, "range_of_λ_among_the_hybrids_as_percent_of_its_mean": 18}, "atoms_in_HSE06": {"orbital_that_takes_the_carrier": "By Löwdin's projections at x = 0.5 and one k-point, which can make like atoms differ, it has 59% on O9 (mostly p), 9% on O1 (mostly p) and 8% on O13 (mostly p), and 5% on the half of the atoms that is furthest from the defect.", "bonds_and_near_distances_that_change_most_Å_from_+1_to_0": ["Hf2–O9 2.346 → 2.088", "Hf2–O14 2.132 → 2.307", "O9–Hf1 2.174 → 2.078", "O7–Sc1 2.111 → 2.202", "Hf3–O13 2.189 → 2.111", "O4–Sc1 2.064 → 2.133"], "columns": "atom | place at x = 0, in Å from the defect's middle | move to x = 1, in Å | moments at x = 0 and 1, in μB | Bader charges likewise", "nearest_atoms": ["Sc1 | 0.16 1.17 -1.37 | 0.15 0.06 0.01 | 0.00 0.00 | 2.15 2.17", "Sc2 | -0.16 -1.17 1.37 | 0.00 0.02 -0.01 | 0.00 0.00 | 2.16 2.16", "O1 | 1.53 -0.26 -1.88 | -0.01 -0.08 -0.01 | 0.07 0.00 | -1.34 -1.37", "O2 | -0.33 2.65 -2.69 | 0.02 0.01 0.01 | 0.00 0.00 | -1.40 -1.40", "O3 | -0.76 -2.54 -0.05 | 0.01 0.01 0.00 | 0.00 0.00 | -1.40 -1.40", "O4 | -1.12 0.03 -0.22 | 0.05 0.03 -0.01 | 0.00 0.00 | -1.41 -1.42", "O5 | 1.67 -2.10 1.70 | 0.00 0.01 -0.01 | 0.00 0.00 | -1.36 -1.36", "O6 | 1.05 0.53 1.61 | -0.01 0.01 -0.02 | 0.00 0.00 | -0.72 -0.72", "O7 | -0.82 0.10 -2.90 | 0.03 0.02 0.00 | 0.00 0.00 | -1.40 -1.40", "O8 | -1.17 -2.56 2.60 | 0.01 0.00 0.00 | 0.00 0.00 | -1.40 -1.41", "O9 | 1.96 2.12 -0.78 | 0.10 0.05 -0.03 | 0.76 0.00 | -0.86 -1.37", "O10 | -1.60 0.12 2.44 | 0.00 0.00 0.00 | 0.00 0.00 | -1.41 -1.41", "O11 | -0.70 2.72 -0.04 | -0.01 0.03 0.01 | 0.01 0.00 | -1.40 -1.40", "O12 | 0.95 -0.02 2.95 | 0.00 0.02 -0.01 | 0.00 0.00 | -0.77 -0.77", "Hf1 | 2.94 1.59 1.09 | -0.04 0.05 -0.07 | 0.00 0.00 | 2.76 2.76", "O13 | 1.72 3.15 1.57 | -0.01 0.01 0.10 | 0.07 0.00 | -1.32 -1.35", "Hf2 | 3.32 3.81 -1.67 | -0.10 -0.11 0.06 | 0.00 0.00 | 2.78 2.77", "Hf3 | 2.40 3.79 3.55 | -0.01 -0.01 0.01 | 0.01 0.00 | 2.77 2.77", "O14 | 4.33 5.27 -2.85 | 0.01 0.02 0.00 | 0.00 0.00 | -1.40 -1.41"]}, "curves_in_HSE06": {"columns": "x | Q in u½Å | the cell's energy in eV above its own minimum, of Sc_Hf–Sc_Hf(+1) | of Sc_Hf–Sc_Hf(0). Brackets mark a point that the curve leaves out, as one charge's electrons are changing their state there or before it, and a dash one that wasn't obtained.", "points": ["-1.67 | -5.38 | 2.616 | 6.720", "-1.24 | -4.00 | 1.410 | 4.807", "-0.82 | -2.66 | 0.608 | 3.254", "-0.41 | -1.34 | 0.150 | 2.017", "0.00 | 0.00 | 0.000 | 1.050", "0.25 | 0.81 | 0.052 | 0.607", "0.50 | 1.62 | 0.197 | 0.279", "0.75 | 2.42 | (0.388) | 0.072", "1.00 | 3.23 | (0.478) | 0.000", "1.35 | 4.37 | (0.643) | 0.158", "1.68 | 5.42 | (1.090) | 0.625", "1.99 | 6.43 | (1.870) | 1.430", "2.30 | 7.42 | – | 2.637"]}, "host_crystal": {"primitive_cell_Å": ["5.1136 0.0000 -0.0068", "0.0000 5.1816 0.0000", "-0.8647 0.0000 5.2237"], "supercell_matrix": [[-1, 2, -1], [1, 2, 1], [2, -1, -1]], "nearest_image_Å": 12.4, "means_over_directions_in_r²SCAN": {"optical_permittivity": 4.55, "static_permittivity": 17.6, "mean_longitudinal_optical_phonon_meV": 83}, "masses_of_one_band_and_valley_in_HSE06": {"electron": {"density_of_states": 1.6, "harmonic_mean": 1.3}, "hole": {"density_of_states": 3.1, "harmonic_mean": 2.7}}}, "notes_on_the_results": {"notes_with_values_in_HSE06_unless_they_name_another_method": ["In HSE06 the carrier changes its orbital on the defect between the minima. The curves keep to one orbital, so barriers beyond that change are less sure.", "In r²SCAN the level lies outside the gap, so one of the two charges would give up its carrier to a band.", "With no defect, this host traps two holes in HSE06 as an O–O bond, and this level is little deeper than that, if at all. "]}, "run_times": ["HSE06 relaxation and search for lower electronic states in our DFT code, 3 runs (144 atoms): 30 to 42 s each on one H100.", "HSE06 in our DFT code: both charges' relaxations, the points of both curves, and the searches for lower electronic states (144 atoms): 290 s on one H100.", "HSE06 relaxation of the perfect supercell, and band edges in the primitive cell, in our DFT code (144 atoms): 19 s on one H200.", "HSE06 electron–phonon couplings with the band edges in our DFT code (144 atoms): 119 s on one H100.", "DD-r²SCAN in our DFT code: both charges' relaxations, the points of both curves, and the searches for lower electronic states (144 atoms): 342 s on one H100.", "DD-r²SCAN relaxation of the perfect supercell, and band edges in the primitive cell, in our DFT code (144 atoms): 17 s on one H200.", "HISS in our DFT code: both charges' relaxations, the points of both curves, and the searches for lower electronic states (144 atoms): 301 s on one H100.", "HISS relaxation of the perfect supercell, and band edges in the primitive cell, in our DFT code (144 atoms): 49 s on one H200.", "r²SCAN in our DFT code: both charges' relaxations, the points of both curves, and the searches for lower electronic states (144 atoms): 1,208 s on 32 vCPUs (AMD EPYC 9755).", "r²SCAN relaxation of the perfect supercell, and band edges in the primitive cell, in our DFT code (144 atoms): 20 s on 32 vCPUs (AMD EPYC)."]}